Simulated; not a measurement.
{"formula": "Ca8La", "space_group": "I4/mmm", "property": "electric field gradients and quadrupole couplings", "method": {"name": "r²SCAN", "program": "dft", "known_error": "In our tests on 74 crystals, none a known magnet or with a U, 83 quadrupole couplings lay typically 10% from the measured ones, but small ones can be far off, and in four salts with nearly degenerate d orbitals Fe's Mössbauer splittings were mostly 1.6 to 3 times too large."}, "notes": ["The gradients are for atoms at rest. Vzz is the tensor's principal value of largest size. A coupling is the size of eQVzz/h, for the isotope's tabulated quadrupole moment Q (Stone, IAEA, INDC(NDS)-0833, 2021). A site's number counts its element's sites in the structure's order.", "The remaining notes are on the crystal's structure and ground state.", "r²SCAN can give a metal moments that are too large, or that the real one lacks, and can choose the wrong order."], "caution": "Some of these results are doubtful; see the notes after them.", "structure": {"cell": {"a": 11.62, "c": 5.715}, "sites": [["Ca", "8h", 0.3356, 0.3356, 0], ["Ca", "8i", 0.3313, 0, 0], ["La", "2a", 0, 0, 0]], "relaxed_in": "r²SCAN", "starting_structure": "a calculated one from the Alexandria database"}, "values": {"sites": {"Ca1": {"Vzz_1e21_V_per_m2": -0.72, "asymmetry": 0.59, "isotope": "43Ca", "quadrupole_coupling_size_MHz": 0.705, "highest_NQR_line_MHz": 0.146}, "Ca2": {"Vzz_1e21_V_per_m2": 0.88, "asymmetry": 0.43, "isotope": "43Ca", "quadrupole_coupling_size_MHz": 0.871, "highest_NQR_line_MHz": 0.183}, "La": {"Vzz_1e21_V_per_m2": -1.88, "asymmetry": 0.03, "Vzz_axis": "at 77° to its shortest bond (to Ca)", "isotope": "139La", "quadrupole_coupling_size_MHz": 9.36, "highest_NQR_line_MHz": 2.01}}}, "ground_state": {"method": "r²SCAN", "program": "dft", "energy_above_hull_meV_per_atom": 28, "magnetic_order": "antiferromagnetic"}, "notes_on_the_results": {"notes": ["At Ca1 and Ca2, a coarser mesh of k-points may change the gradient by up to a quarter, or by 0.04 × 10²¹ V/m² where it is small.", "The gradients are those of the magnetic state, whose order, uneven filling of the orbitals or slight distortion can give a site a gradient or an asymmetry that the structure's symmetry forbids. Where it makes a site's atoms differ, the largest is given. Vzz runs from −0.72 to +0.54 at Ca1 and from −0.74 to +0.88 at Ca2. An NQR line leaves out the hyperfine field of that order, which would split it.", "The remaining notes are on the crystal's structure and ground state.", "In its magnetic order, a distortion shifts atoms by up to 0.06 Å, which is averaged out in the structure that is given."]}, "run_times": {"this_property": ["r²SCAN single point with electric field gradients, 2 runs (36 atoms, spin-polarised): 10 min (36 k-points) and 18 min (75 k-points) on 16 vCPUs (AMD EPYC)."]}}